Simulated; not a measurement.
{"formula": "Lu3TaO7", "space_group": "P-1", "property": "large polarons", "method": {"name": "r²SCAN, by Fröhlich's model and Feynman's solution of it, from the band masses, the Born charges and the vibrations at Γ", "program": "dft", "known_error": "In our tests on six simple semiconductors and halides, the electrons' coupling lay within 20% of the value that follows from measurements in five (listed by Devreese, arXiv:cond-mat/0004497) and was half of it in CuCl (whose measured phonon we took from memory), and holes, edges of d or f bands and compounds of Pb, Bi or Po weren't tested."}, "notes": ["Spin–orbit coupling is left out. Where an edge is made of the levels of Ta, other than s levels, it can change that carrier's mass severalfold, and the other values change with the mass.", "r²SCAN puts lutetium's filled 4f level too high, which may make the holes too heavy. In our tests on 66 wide-gap oxides of Lu, their conductivity mass in r²SCAN was typically 1.5 times that on HSE06's bands, and in 20 it was over twice that.", "Masses are in electron masses, at the polar phonons' energy from each band edge, and α is the Fröhlich coupling. The model leaves out short-range forces, which can trap a carrier whatever its α.", "Here k is in the reciprocal vectors of the cell that is given.", "The remaining notes are on the crystal's structure and ground state.", "In a wide-gap oxide of Ti, V, Nb, Ta, Mo or W, the gap in r²SCAN is typically 0 to 15% below the measured edge of absorption, by our tests.", "With spin–orbit coupling a gap in r²SCAN is usually too narrow, so it needn't be nearer the real one than the gap without."], "structure": {"cell": {"a": 6.235, "b": 6.353, "c": 7.437, "alpha": 73.27, "beta": 89.65, "gamma": 82.18}, "sites": [["Lu", "2i", 0.2647, 0.4613, 0.3851], ["Lu", "2i", 0.2681, 0.4525, 0.8939], ["Lu", "2i", 0.4549, 0.9926, 0.7492], ["Ta", "1a", 0, 0, 0], ["Ta", "1b", 0, 0, 0.5], ["O", "2i", 0.0734, 0.6635, 0.1096], ["O", "2i", 0.0797, 0.6753, 0.5471], ["O", "2i", 0.095, 0.9513, 0.7629], ["O", "2i", 0.2939, 0.0684, 0.0204], ["O", "2i", 0.2944, 0.0735, 0.4465], ["O", "2i", 0.4448, 0.3457, 0.6659], ["O", "2i", 0.463, 0.3605, 0.1593]], "relaxed_in": "r²SCAN", "starting_structure": "a guess, made by putting other elements into another crystal's structure, and relaxing or resizing it with learned potentials"}, "values": {"electron_frohlich_coupling": 4.91, "electron_polaron_binding_meV": 351, "electron_polaron_mass_m_e": null, "hole_frohlich_coupling": 4.23, "hole_polaron_binding_meV": 297, "hole_polaron_mass_m_e": null, "mean_longitudinal_polar_phonon_meV": 66}, "ground_state": {"method": "r²SCAN", "program": "dft", "energy_above_hull_meV_per_atom": 8, "magnetic_order": "none"}, "notes_on_the_results": {"notes": ["ε∞ is 4.32 and ε₀ is 29.3, and 1/ε∞ − 1/ε₀, as a mean over directions, is 0.196. The longitudinal polar modes that screen most lie between 38 and 93 meV.", "Electrons, at the zone-boundary point k = (0.5, 0, 0): the conductivity mass is 2.4, and α uses ⟨√m⟩² = 2.9. Summed over the polar modes, α is 4.91, and with a mean phonon of 66 meV the length √(ħ/2mω) is 4.4 Å. The polaron is bound by 351 meV, and its mass is 16. With the band's anisotropy, the coupling adds to the polaron's mass, to first order, as α = 6.74 would in a round band. By direction and band, the masses run from about 1.1 to 33 or more, so one mass stands for them only roughly. The polaron's mass counts as no value, since at so strong a coupling it rises steeply with any error in α, and the carrier may trap itself. Many carriers would lie further from the edge than the band was followed, so the conductivity mass and the polaron's mass are rough. At Γ the conduction bands are within 0.03 eV of this edge, which a parabola with that conductivity mass wouldn't be, so the electrons' values are rough.", "Holes, at Γ: the conductivity mass is 2.2, and α uses ⟨√m⟩² = 2.1. Summed over the polar modes, α is 4.23, and with a mean phonon of 66 meV the length √(ħ/2mω) is 5.2 Å. The polaron is bound by 297 meV, and its mass is 8.7. With the band's anisotropy, the coupling adds to the polaron's mass, to first order, as α = 5.73 would in a round band. By direction and band, the masses run from about 0.62 to 6.8 or more, so one mass stands for them only roughly. The polaron's mass counts as no value, since at so strong a coupling it rises steeply with any error in α, and the carrier may trap itself. Another valley at a point near k = (0.47, 0.19, −0.19), 0.06 eV further from the gap, is left out.", "Each band within 0.12 eV of an edge is calculated out to 0.4 Å⁻¹ from it, and interpolated smoothly between the calculated directions. The conductivity mass is from the carriers' mean squared speed in those bands, by Boltzmann's weights. Their kT is set to two fifths of the phonons' energy, so that a parabolic band's current would be carried at that energy.", "For the coupling and the range of masses, a band is taken as a parabola in each direction, which understates α and the polaron's mass where it flattens further out. Where it doesn't reach the phonons' energy, the parabola is fitted where it comes nearest to that, and is rough. In the coupling, a split-off band counts by its Boltzmann factor at 300 K, or is left out if it's over 0.04 eV away and flat in some direction. A polaron's mass is the conductivity mass times the factor that Feynman's whole solution gives for the ellipsoid that best fits its band."]}, "run_times": {"this_property": ["r²SCAN DFPT Γ-point phonons, permittivity and Born charges with their ground state (22 atoms, 36 k-points, further k-points of its own for the field's response): 79 s on 16 vCPUs (AMD EPYC).", "r²SCAN single point with band energies, 5 runs (22 atoms, 36 k-points): from 8 s (bands at 15 k-points) to 43 s (bands at 189 k-points) on 16 vCPUs (AMD EPYC), summing to 1.7 min.", "Together these used 48 vCPU-minutes."]}}